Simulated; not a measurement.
{"formula": "TiPdGe", "space_group": "P-62m", "property": "Bader charges", "method": {"name": "r²SCAN, with Bader's analysis of the density", "program": "our DFT code", "known_error": "In our tests on over 100 crystals, our DFT code's and VASP's mean charges of an element differed by 0.01 e in the median, and by about 0.3 e at most, in perchlorates, where our DFT code's match a calculation with all the electrons."}, "notes": ["Sites are numbered by element in the order of the structure's list, and are given only where an element's atoms differ by 0.05 e or more.", "A Bader charge is not an oxidation state: in a salt it's usually smaller, and in an alloy it also counts how the atoms share the space.", "Our own script averages the atoms' charges, and gives any maximum of the density on a bond between two like atoms of a non-metal or metalloid to those atoms.", "Electrons between the atoms, as in an electride, count as an atom's unless the density has a maximum there.", "The remaining notes are on the crystal's structure and ground state.", "A real form can lie above another if it is made at high pressure or temperature. DFT can also misrank two forms, as r²SCAN puts rutile above anatase, and hcp Co above bcc."], "caution": "The crystal's structure or ground state is in some doubt; see the notes after the results.", "structure": {"cell": {"a": 6.595, "c": 3.714}, "sites": [["Ti", "3f", 0.4118, 0, 0], ["Pd", "3g", 0.7404, 0, 0.5], ["Ge", "1a", 0, 0, 0], ["Ge", "2d", "1/3", "2/3", 0.5]], "relaxed_in": "r²SCAN", "starting_structure": "a measured one from the Crystallography Open Database"}, "values": {"mean_charges_e": {"Ti": 1.45, "Pd": -0.8, "Ge": -0.64}, "charges_of_unlike_sites_e": {"Ge1": -0.25, "Ge2": -0.84}, "mean_basin_volumes_Å3": {"Ti": 10.8, "Pd": 18.4, "Ge": 17.5}}, "ground_state": {"method": "r²SCAN", "program": "our DFT code", "energy_above_hull_meV_per_atom": 30, "magnetic_order": "none"}, "notes_on_the_results": {"notes": ["The remaining notes are on the crystal's structure and ground state.", "The crystal lies 30 meV per atom above another structure of this formula, one from the Materials Project in space group Pnma."]}, "run_times": {"this_property": ["Our DFT code, r²SCAN single point with Bader charges (9 atoms, 832 k-points): 30 s on 4 vCPUs (AMD EPYC)."]}}